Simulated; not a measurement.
{"formula": "Ca2ScVO6", "space_group": "P2_1/c", "property": "orbital make-up of the electronic states", "method": {"name": "r²SCAN, with Löwdin's projections of the states", "program": "our DFT code", "known_error": "In our tests on 61 crystals, our DFT code and VASP agreed within 0.05 eV on a centre and 1 point on a share nine times in ten, but another choice of orbitals often changes a share by 10 to 60% of itself, and typically moves a centre by 0.1 eV, or by 0.3 for an early metal's d and 0.7 for a metal's p."}, "notes": ["Our DFT code projects the states on free atoms' orbitals, made orthogonal by Löwdin's method, and our own script averages over energy, so counts and shares are approximate.", "A shell's centre is the mean energy of the middle 80% of its filled states, over all its element's atoms, and its marks are the means around their 10% and 90% points. Its count includes its share of the bonds, so a formally empty shell has one too.", "What a shell has below the lowest energy that is counted, as in the 2s bands of N, O and F, is left out, so its count can be short.", "Energies are from the valence-band top, and states are counted down to −12 eV. A shell may have gaps between its marks, so its centre is a mean and needn't be a level. Weight in a distant band can pull a mark far out, and the centre too.", "The shares of the highest filled and the lowest empty state are means over any states that are degenerate with them. Those within 0.3 eV can differ, since a flatter band nearby can outweigh that state.", "The rest of the states lies in shells that aren't named, such as most elements' outer s, or in no orbital, as between the atoms. Most metals' empty p shells aren't projected on, so their neighbours' counts and shares take in part of that weight.", "The empty d shell of Ca is projected on for the shares, and not for the counts.", "The d shells of Ca and Sc are wide enough to take in part of the neighbours' states, so their weight in the filled states can be too high.", "The remaining notes are on the crystal's structure and ground state.", "In our tests on thirteen oxides of pentavalent V, the gap in r²SCAN was from 13% narrower than the measured one to 30% wider, and more often wider."], "values": {"filled_shells": {"Sc 3d": {"electrons_per_atom": 1.2, "centre_eV": -2.43, "lower_mark_eV": -3.9, "upper_mark_eV": -0.7}, "V 3d": {"electrons_per_atom": 2.8, "centre_eV": -3.48, "lower_mark_eV": -4.1, "upper_mark_eV": -2.1}, "O 2p": {"electrons_per_atom": 5.0, "centre_eV": -1.87, "lower_mark_eV": -3.8, "upper_mark_eV": -0.3}}, "shares_within_0.3_eV_of_the_valence_band_top_percent": {"O 2p": 95, "Ca 3d": 3, "Sc 3d": 1, "V 3d": 1, "the rest": 2}, "shares_within_0.3_eV_of_the_conduction_band_bottom_percent": {"V 3d": 74, "O 2p": 14, "Sc 3d": 8, "Ca 3d": 2, "the rest": 2}, "shares_of_the_highest_filled_state_percent": {"O 2p": 98, "Ca 3d": 1, "the rest": 2}, "shares_of_the_lowest_empty_state_percent": {"V 3d": 76, "Sc 3d": 10, "O 2p": 9, "Ca 3d": 2, "the rest": 2}}, "structure": {"cell": {"a": 5.381, "b": 5.513, "c": 9.353, "beta": 124.89}, "sites": [["Ca", "4e", 0.2607, 0.0487, 0.7495], ["Sc", "2a", 0, 0, 0], ["V", "2d", 0.5, 0, 0.5], ["O", "4e", 0.1796, 0.024, 0.2638], ["O", "4e", 0.2626, 0.6943, 0.0427], ["O", "4e", 0.3545, 0.2199, 0.0462]], "relaxed_in": "r²SCAN", "starting_structure": "a calculated one from the Alexandria database"}, "ground_state": {"method": "r²SCAN", "program": "our DFT code", "energy_above_hull_meV_per_atom": 59, "magnetic_order": "none"}, "run_times": {"this_property": ["Our DFT code, r²SCAN single point with density of states, 2 runs (20 atoms, 100 k-points, 880-point k-mesh for the density of states): 41 to 45 s each on 16 vCPUs (AMD EPYC).", "Of these, the runs added for the analysis of the shells (methods run: r²SCAN) used 11 vCPU-minutes.", "Of these, the runs added for the analysis of the band edges (methods run: r²SCAN) used 12 vCPU-minutes.", "A calculation may also rest on runs that weren't added for it."]}}